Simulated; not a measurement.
{"subject": "wurtzite CdSe with In on 6.25% of the Cd sites (1.1×10²¹ cm⁻³)", "series": ["Dopants on 6.25% of the Cd sites of wurtzite CdSe (1.1×10²¹ cm⁻³)", "In on Cd in wurtzite CdSe"], "host": {"name": "wurtzite CdSe", "space_group": "P6_3mc", "conventional_vectors_ang": {"a": [2.158, 3.738, 0.0], "b": [2.158, -3.738, 0.0], "c": [0.0, 0.0, -7.043]}, "about": "Its lattice was relaxed beforehand in our DFT code, with r²SCAN+rVV10.", "conduction_edge_at": "Γ", "valence_edge_at": "Γ"}, "cell": {"about": "One neutral dopant in a periodic cell with the undoped lattice, so the dopants form an ordered array, all of them substitutional, with no pairs, clusters or compensating defects. It doesn't show whether so much can be dissolved, or how much of it would be active in a real sample. In particular, one neutral dopant can't form a negative DX centre by taking another's electron.", "formula": "Cd15Se16In", "nearest_dopants_apart_ang": 8.6, "vectors_ang": [[4.316, -7.476, 0.0], [-4.316, -7.476, 0.0], [0.0, 0.0, -14.086]]}, "structure": {"method": "r²SCAN in VASP 6.6.1 (our patched build), on a k-mesh of 3×3×3, through Γ, with our own optimiser. PBEsol first relaxed 6 starts with no symmetry in a cell of 72 atoms: the dopant on its site, with its neighbours moved out or in, with a bond broken in either of two ways, and shaken. r²SCAN then relaxed the lowest few there, each with the symmetry that it nearly had, and the best once more with no symmetry and a bond stretched. The lowest, and up to three others that might be lower at this concentration, were then relaxed in this cell. A form with less symmetry is taken only if it's lower by about 0.03 eV. In r²SCAN, a dopant whose valence differs from the replaced atom's began with a moment, and unless one is given lost it, or was lower without it. A hybrid's own relaxation, which wasn't run, might trap a carrier that this leaves free.", "site": "Cd site, beside 4 Se", "point_group": "3m", "keeps_the_site's_symmetry": true, "dopant's_move_ang": 0.02, "bonds_ang": ["Se 2.667", "Se 2.667", "Se 2.667", "Se 2.676"], "the_replaced_atom's_bonds_ang": ["Se 2.641", "Se 2.641", "Se 2.641", "Se 2.646"], "atoms_near_the_dopant_ang": ["In 0.000 0.000 0.000", "Se 0.000 2.523 -0.865", "Se -2.185 -1.261 -0.865", "Se 2.185 -1.261 -0.865", "Se 0.000 0.000 2.676"]}, "lattice_strain": {"method": "r²SCAN in VASP 6.6.1 (our patched build): the doped cell's stress, less the undoped cell's and corrected for the plane waves' cutoff and the forces left on its atoms, over the host's stiffness. This is the strain that would free the cell, to first order, averaged over the dopant's orientations. It includes the free carriers' own effect. The bands below are at the undoped lattice, and the gap's further change is the undoped host's under this strain, in r²SCAN.", "known_error": "Against measured lattices, for 17 dopants in Si, Ge, diamond, GaAs, GaSb and two oxides, the median error in the strain over the dopants' density was 0.25 Å³, or 9%, with every sign right, which passed our check. In those oxides, Nb's in SrTiO₃ was 1% too large, and Sn's in In₂O₃ 37% too small. It has no layered host.", "mean_linear_strain_percent": 0.372, "by_axis_percent": {"across c": 0.35, "along c": 0.417}, "linear_strain_over_the_dopants'_density_ang3": 3.38, "gap's_further_change_eV": -0.028}, "bands": {"method": "Each method is a self-consistent run in VASP 6.6.1 (our patched build) on the structure above, with a Gaussian smearing of 0.08 eV and no spin–orbit coupling. Our own script unfolds its orbitals by projecting them on the host's Bloch states. A doped cell's band edge is where most of the weight of the host's edge state has gone, so the dopant's own states may lie in the gap beyond it. Where the dopant splits degenerate states, an edge or valley is the mean of those that fold onto one k-point of the cell. Changes are from the same cell with no dopant, and an edge's own shift is against the mean potential at the cores of the host's atoms beyond the dopant's neighbours. A share on an atom is that of the weight within all the atoms' spheres. Carriers count as free where over half of their orbital (or 35%, if that gives a whole number of them) lies on the host's few states nearest the edge, or nearly all on its nearest dozen, and the edge itself holds some. Two filled orbitals that share one such state evenly count as one. The plane waves reach 330 eV, with the PAW files Cd_GW, In_d_GW and Se_GW. The undoped host's Fermi surface for that many carriers comes from fine k-meshes of its primitive cell, in the same method, at 0 K, and gives the rigid bands' values. The unfolded band's shift and slope at one pair of k-points then give the values with the dopant, and those with the same carriers in a uniform background in its place. Those points lie away from the array's Bragg planes, on HSE06's surface for the nearest of 0.5, 1, 2 or 3 carriers in the cell. An ordered array also slows an orbital just by mixing in the host's states that it folds nearby, as a random alloy wouldn't. So the slope is divided by that which the same mixture of up to 14 of the nearest would have in the rigid bands. The Fermi level and the edges keep the array's repulsion between those states, except among nearly level ones, whose mean is taken. The optical mass is ne²/ε₀ωp², with ωp unscreened, so a measured plasma edge lies lower by about √ε∞. It has no enhancement by phonons. None of these functionals has the carriers' dynamical screening, which narrows a real doped crystal's gap, and only the hybrid has part of their exchange. The absorption edge is the lowest vertical transition that the carriers don't block, whether or not it's allowed, with no excitons or band tails. The band that holds no carriers is taken to shift as its edge does. Levels are from the doped cell's valence edge, and their ranges are over the k-points that were run. The dopant's own are the states with over a quarter of their weight on it, within the energies that were looked at.", "known_error": "The masses missed our check against measured plasma energies: for 10 pairs of host and dopant, HSE06's median error was 32%, and the meta-GGAs' 19 to 34%. In HSE06, Mo in In₂O₃ got no mass, and counts as a miss. P in Ge was within 1%, Sn in In₂O₃ about 10% too light, C in GaAs 45% too heavy, and Nb in SrTiO₃ 65% too light. Two labs' masses for Al in ZnO themselves differ by a factor of 1.8. The rise of the absorption edge, or of the Fermi level over the valence edge, missed our check: for 10 donors in oxides and GaN, HSE06's was always above the measured one, by a median of 0.24 eV, or 82%, and the meta-GGAs' by 0.23 to 0.29 eV. It had the right order in 39 of the 41 pairs of one lab's samples that differ by over 0.05 eV. The gap's narrowing by carriers missed our check: for Si in β-Ga₂O₃ and Zn in GaAs, HSE06 gave only about 12% of that inferred from measurements, and the meta-GGAs about 5%. In our tests on F in ZnO and Al in Si, a cutoff of 620 eV with finer grids moved the meta-GGAs' change of gap, Fermi level and mass by at most 1%. For Al in 54 atoms of Si, a finer k-mesh moved HSE06's by 3%, 1% and under 1%. The array's shape matters. For 147 dopants in two shapes of cell, scaled to one concentration, r²SCAN's change of gap differed by a median of 0.012 eV (28% of it), and for one in ten by over 0.04 eV, or more than its own size. Between two shapes of cell, for 120 donors and acceptors in r²SCAN, the dopant's effect on the Fermi level differed by a median of 0.006 eV (2% of its depth), and for one in ten by over 0.04 eV (9%). Its effect on the mass differed by under 4% of the mass for nine in ten.", "HSE06, a screened hybrid": {"k_mesh": "2×2×2, shifted off Γ", "spin": "It was run without spin.", "outcome": "Each dopant gives 1 free electron to the host's conduction band, or 1.1×10²¹ cm⁻³.", "undoped_gap_eV": 1.565, "gap_change_eV": -0.29, "conduction_edge": {"shift_eV": -0.341, "weight_kept_percent": 89, "on_the_dopant_percent": 15.0, "split_between": [{"shift_eV": -0.341, "weight_percent": 89}, {"shift_eV": 0.837, "weight_percent": 10}]}, "valence_edge": {"shift_eV": -0.051, "weight_kept_percent": 93, "on_the_dopant_percent": 0.2}, "free_electrons": {"with_the_dopant": {"fermi_level_above_the_conduction_edge_eV": 1.438, "fermi_level_above_the_valence_edge_eV": 2.713, "absorption_edge's_rise_eV": 1.219, "optical_mass_in_electron_masses": 0.457, "unscreened_plasma_energy_eV": 1.82}, "undoped_in_a_uniform_background": {"gap_change_eV": -0.128, "fermi_level_above_the_conduction_edge_eV": 1.591, "absorption_edge's_rise_eV": 1.534, "optical_mass_in_electron_masses": 0.432, "unscreened_plasma_energy_eV": 1.87}, "undoped_with_rigid_bands": {"fermi_level_above_the_conduction_edge_eV": 1.535, "absorption_edge's_rise_eV": 1.606, "optical_mass_in_electron_masses": 0.442, "optical_mass_by_axis": {"across c": 0.453, "along c": 0.422}, "unscreened_plasma_energy_eV": 1.85, "states_at_the_fermi_level_per_eV_cm3": 2e+21}}, "band_at_the_fermi_surface": {"slope_over_the_undoped_band's": 0.97, "with_only_the_seven_nearest_put_down_to_the_array": 0.93, "with_the_array's_own_slowing": 0.78, "weight_kept_percent": 58, "on_the_dopant_percent": 28.0, "mostly_in_its_shell": "s", "on_the_replaced_atom_when_undoped_percent": 2.8}, "dopant's_own_levels": [{"shell": "s", "range_at_its_few_k_points_eV": [2.85, 2.85], "on_the_dopant_percent": 37}], "energies_looked_at_eV": [-1.2, 4.8], "notes": ["The dopant's effect on the Fermi level's depth is uncertain, as another method's note shows.", "The mass with the dopant is rough, and may change much with the cell, since the band keeps only 58% of its weight at the sampled k-points.", "Its k-mesh is too coarse to give a wide band's mean level or filling, and may part one such band into several entries."]}, "r²SCAN, a meta-GGA": {"k_mesh": "6×6×6, shifted off Γ", "spin": "It was started with a moment, and lost it.", "outcome": "Each dopant gives 1 free electron to the host's conduction band, or 1.1×10²¹ cm⁻³.", "undoped_gap_eV": 1.12, "gap_change_eV": -0.166, "conduction_edge": {"shift_eV": -0.212, "weight_kept_percent": 92, "on_the_dopant_percent": 14.0, "split_between": [{"shift_eV": -0.212, "weight_percent": 92}, {"shift_eV": 0.936, "weight_percent": 7}]}, "valence_edge": {"shift_eV": -0.046, "weight_kept_percent": 94, "on_the_dopant_percent": 0.2}, "free_electrons": {"with_the_dopant": {"fermi_level_above_the_conduction_edge_eV": 1.38, "fermi_level_above_the_valence_edge_eV": 2.335, "absorption_edge's_rise_eV": 1.27, "optical_mass_in_electron_masses": 0.504, "unscreened_plasma_energy_eV": 1.74}, "undoped_in_a_uniform_background": {"gap_change_eV": -0.033, "fermi_level_above_the_conduction_edge_eV": 1.508, "absorption_edge's_rise_eV": 1.532, "optical_mass_in_electron_masses": 0.469, "unscreened_plasma_energy_eV": 1.8}, "undoped_with_rigid_bands": {"fermi_level_above_the_conduction_edge_eV": 1.498, "absorption_edge's_rise_eV": 1.555, "optical_mass_in_electron_masses": 0.469, "optical_mass_by_axis": {"across c": 0.48, "along c": 0.449}, "unscreened_plasma_energy_eV": 1.8, "states_at_the_fermi_level_per_eV_cm3": 2.2e+21}, "rigid_bands'_change_with_spin_orbit_coupling": {"fermi_level's_depth_eV": 0.001, "optical_mass_percent": 0}}, "band_at_the_fermi_surface": {"slope_over_the_undoped_band's": 0.93, "with_only_the_seven_nearest_put_down_to_the_array": 0.89, "with_the_array's_own_slowing": 0.76, "weight_kept_percent": 61, "on_the_dopant_percent": 28.0, "mostly_in_its_shell": "s", "on_the_replaced_atom_when_undoped_percent": 2.9}, "dopant's_own_levels": [{"shell": "s", "lies": "in the conduction band", "mean_eV": 2.39, "range_eV": [1.86, 2.7], "filled_percent": 25, "on_the_dopant_percent": 36}], "energies_looked_at_eV": [-1.2, 4.5], "notes": ["The dopant's effect on the Fermi level's depth is uncertain. Against the uniform background it's -0.13 eV by the sampled k-points, but -0.17 eV by the two cells' own k-meshes, of a depth of 1.38 eV.", "The mass with the dopant is rough, and may change much with the cell, since the band keeps only 61% of its weight at the sampled k-points."]}, "TASK, a meta-GGA made for band gaps": {"k_mesh": "6×6×6, shifted off Γ", "spin": "It was started with a moment, and lost it.", "outcome": "Each dopant gives 1 free electron to the host's conduction band, or 1.1×10²¹ cm⁻³.", "undoped_gap_eV": 2.083, "gap_change_eV": -0.277, "conduction_edge": {"shift_eV": -0.319, "weight_kept_percent": 82, "on_the_dopant_percent": 16.0, "split_between": [{"shift_eV": -0.32, "weight_percent": 82}, {"shift_eV": 0.685, "weight_percent": 17}]}, "valence_edge": {"shift_eV": -0.042, "weight_kept_percent": 96, "on_the_dopant_percent": 0.3}, "free_electrons": {"undoped_in_a_uniform_background": {"gap_change_eV": -0.087, "fermi_level_above_the_conduction_edge_eV": 1.375, "absorption_edge's_rise_eV": 1.339, "optical_mass_in_electron_masses": 0.468, "unscreened_plasma_energy_eV": 1.8}, "undoped_with_rigid_bands": {"fermi_level_above_the_conduction_edge_eV": 1.351, "absorption_edge's_rise_eV": 1.403, "optical_mass_in_electron_masses": 0.473, "optical_mass_by_axis": {"across c": 0.491, "along c": 0.44}, "unscreened_plasma_energy_eV": 1.79, "states_at_the_fermi_level_per_eV_cm3": 2.2e+21}}, "dopant's_own_levels": [{"shell": "s", "lies": "in the conduction band", "mean_eV": 2.94, "range_eV": [2.24, 3.21], "filled_percent": 34, "on_the_dopant_percent": 34}], "energies_looked_at_eV": [-1.2, 5.3], "notes": ["We couldn't follow the unfolded band at the sampled k-points, where the dopant mixes strongly with it or another band crosses it, so it's given no Fermi level or mass."]}, "LAK, a meta-GGA made for gaps and bonding": {"k_mesh": "6×6×6, shifted off Γ", "spin": "It was started with a moment, and lost it.", "outcome": "Each dopant gives 1 free electron to the host's conduction band, or 1.1×10²¹ cm⁻³.", "undoped_gap_eV": 1.469, "gap_change_eV": -0.16, "conduction_edge": {"shift_eV": -0.206, "weight_kept_percent": 91, "on_the_dopant_percent": 14.0, "split_between": [{"shift_eV": -0.206, "weight_percent": 91}, {"shift_eV": 0.881, "weight_percent": 8}]}, "valence_edge": {"shift_eV": -0.046, "weight_kept_percent": 93, "on_the_dopant_percent": 0.2}, "free_electrons": {"with_the_dopant": {"fermi_level_above_the_conduction_edge_eV": 1.299, "fermi_level_above_the_valence_edge_eV": 2.607, "absorption_edge's_rise_eV": 1.22, "optical_mass_in_electron_masses": 0.504, "unscreened_plasma_energy_eV": 1.73}, "undoped_in_a_uniform_background": {"gap_change_eV": -0.008, "fermi_level_above_the_conduction_edge_eV": 1.422, "absorption_edge's_rise_eV": 1.495, "optical_mass_in_electron_masses": 0.471, "unscreened_plasma_energy_eV": 1.79}, "undoped_with_rigid_bands": {"fermi_level_above_the_conduction_edge_eV": 1.42, "absorption_edge's_rise_eV": 1.501, "optical_mass_in_electron_masses": 0.47, "optical_mass_by_axis": {"across c": 0.481, "along c": 0.451}, "unscreened_plasma_energy_eV": 1.8, "states_at_the_fermi_level_per_eV_cm3": 2.1e+21}}, "band_at_the_fermi_surface": {"slope_over_the_undoped_band's": 0.93, "with_only_the_seven_nearest_put_down_to_the_array": 0.89, "with_the_array's_own_slowing": 0.76, "weight_kept_percent": 61, "on_the_dopant_percent": 27.0, "mostly_in_its_shell": "s", "on_the_replaced_atom_when_undoped_percent": 2.9}, "notes": ["The dopant's effect on the Fermi level's depth is uncertain. Against the uniform background it's -0.12 eV by the sampled k-points, but -0.17 eV by the two cells' own k-meshes, of a depth of 1.30 eV.", "The mass with the dopant is rough, and may change much with the cell, since the band keeps only 61% of its weight at the sampled k-points."]}, "agreement": "The methods agree on the number of free carriers. At the undoped lattice the gap narrows in HSE06, r²SCAN, TASK and LAK. Against the rigid bands', the optical mass changes by no more than 8% in HSE06, r²SCAN and LAK."}, "run_times": ["PBEsol relaxation of a doped cell in VASP, 6 runs (72 atoms): 230 to 1,304 s each on 16 vCPUs (AMD EPYC, Intel Xeon).", "r²SCAN relaxation of a doped cell in VASP, 2 runs (72 atoms): 1,655 to 6,815 s each on 32 vCPUs (AMD EPYC, Intel Xeon).", "r²SCAN relaxation of a doped cell in VASP, 2 runs (32 atoms): 375 to 480 s each on 16 vCPUs (AMD EPYC).", "r²SCAN bands of the doped cell in VASP, 2 runs (32 atoms): 873 to 1,165 s each on 32 vCPUs (AMD EPYC).", "r²SCAN stress of the doped cell in VASP (32 atoms): 1,381 s on 32 vCPUs (AMD EPYC).", "r²SCAN stress of the undoped cell in VASP (32 atoms): 747 s on 16 vCPUs (AMD EPYC).", "r²SCAN bands of the undoped cell in VASP (32 atoms): 385 s on 32 vCPUs (AMD EPYC).", "r²SCAN bands of the undoped cell with carriers in a uniform background in VASP (32 atoms): 403 s on 32 vCPUs (AMD EPYC).", "TASK bands of the doped cell in VASP (32 atoms): 1,100 s on 32 vCPUs (AMD EPYC).", "TASK bands of the undoped cell in VASP (32 atoms): 363 s on 32 vCPUs (Intel Xeon).", "TASK bands of the undoped cell with carriers in a uniform background in VASP (32 atoms): 310 s on 32 vCPUs (AMD EPYC).", "LAK bands of the doped cell in VASP (32 atoms): 1,251 s on 32 vCPUs (AMD EPYC).", "LAK bands of the undoped cell in VASP (32 atoms): 450 s on 32 vCPUs (AMD EPYC).", "LAK bands of the undoped cell with carriers in a uniform background in VASP (32 atoms): 341 s on 32 vCPUs (Intel Xeon).", "HSE06 bands of the doped cell in VASP (32 atoms): 1,204 s on 32 vCPUs (AMD EPYC).", "HSE06 bands of the undoped cell in VASP (32 atoms): 1,038 s on 32 vCPUs (Intel Xeon).", "HSE06 bands of the undoped cell with carriers in a uniform background in VASP (32 atoms): 876 s on 32 vCPUs (AMD EPYC)."]}